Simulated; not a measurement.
{"case": "F as an interstitial at the interface of GaAs on Ge(001)", "method": "The results below are calculated by density functional theory, and not measured. Each follows the name of its functional. The learned potential PET-MAD relaxed 146 starting structures. From its lowest, the roomiest holes and displacements of the best, r²SCAN in our DFT code (PAW, 500 eV, Gaussian smearing of 0.1 eV) relaxed 37 to 0.02 eV/Å on a shifted 3×3 k-mesh, and gave the listed sites' values on 7×7. The cell keeps the clean superlattice's size. HSE06, also in our DFT code, ran on the whole cell at r²SCAN's structures. Its value is its difference from r²SCAN on 2×2, added to r²SCAN's. Taking that on 2×2 with another shift instead moves the energies and shifts that are given by up to 0.02 eV. For 2 of HSE06's sites our DFT code warned that a state with a gap or unpaired electrons might lie lower, which wasn't pursued. Band edges are the bulk crystal's in the same functional, placed in the cell by the potential at its atoms. For the lower density, only each region's lowest site, and any undistorted rival of a distorted one, were relaxed again by r²SCAN in a wider cell, with spin where they had it and values on 4×4. The meshes leave a change of under about 0.03 eV between the densities unresolved. A site has spin only where a moment is given. Nothing has spin–orbit coupling.", "check_against_measurements": "Eight partition energies, of B, P and As between Si or Ge and SiGe and of Be and Zn at junctions on GaAs and InP, were compared with values worked out from measured concentrations, after scaling to the measured alloy where that differed. r²SCAN had the preferred side right in all eight and missed them by 0.05 eV (root mean square), and HSE06 by 0.07 eV, against 0.12 eV for guessing no preference. Arsenic was tested only against Ge, and the values on Si are means over two ordered alloys, of which that with 25% Ge gave P no preference. No measurement tested the segregation energies to the interface itself, the shifts, the offsets, any interstitial, any other dopant or host, or any other sort of junction.", "numerical_checks": "In 13 cases at such junctions, r²SCAN single points in VASP came within 0.02 eV of our DFT code's for one segregation energy each and any shift, and a finer k-mesh moved those by up to 0.02 eV. A longer search found no lower site for that energy. In eight more, with Li, Na, Cu, Br, Tl, Pb, Sc and Cd, r²SCAN in VASP came within 0.03 eV.", "limits": "This is one ordered interface at 0 K, with one dopant atom in each cell. It has no steps, dislocations, vacancies, clusters or second phases, which can dominate a real sample, and nothing tests whether so much of the dopant would dissolve.", "interface": "Calculated figures here are r²SCAN's, unless another method is named. The cell is a coherent (001) superlattice of 28 Å of Ge and 28 Å of GaAs, in the diamond and zinc-blende structures, at r²SCAN's lattice constant of Ge (a = 5.676 Å). The GaAs is stretched by 0.2% in the plane. Each interface has one plane of Ge and Ga in a chequered pattern, between a plane of Ge and one of As, which keeps it neutral. In r²SCAN the clean cell has a gap of only 0.23 eV on a k-mesh through Γ, so a small shift of the bands can move charge between the layers. The atoms and the period were relaxed in r²SCAN from the ideal lattice's sites. No other arrangement was tried, and there are no dislocations.", "definitions": "The segregation energy is that of the cell with F on the lowest site found at the interface, less that with it on the lowest found in one side's interior, both as an interstitial. It is negative where the dopant prefers the interface, which reaches from about 3.5 Å under the boundary to 3.6 Å over it. The boundary is the height at which Ge, below, meets GaAs. The energies in sites count from that lowest site at the interface. Every cell is neutral and has one dopant, so in an interior too the dopants form a sheet. Its carriers can pass to the other side, 1 to 2 nm away, so that reference isn't a bulk crystal's at a set Fermi level. The shift is the rise that the dopant gives to the bands of GaAs against those of Ge, from the electrostatic potential at each side's deep atoms, followed along its slope to the boundary. Only one of the cell's two interfaces is doped. An offset is the edge of GaAs less that of Ge. F was also tried in place of Ge, with DFT only where the potential put that near the lowest. Sites that replace different atoms are compared at the chemical potentials that the crystals Ge and GaAs set. It wasn't tried in place of Ga or As, where it may lie lower.", "dopant_density_in_1e14_per_cm2": 1.55, "segregation_energy_eV": {"from the interior of Ge": {"r2SCAN": -0.53, "HSE06": -0.5}, "from the interior of GaAs": {"r2SCAN": -0.27, "HSE06": -0.3}}, "band_offset_shift_eV": {"r2SCAN": null, "HSE06": null}, "lowest_site_at_the_interface": {"relaxed_in": "r2SCAN", "place": "the interface", "sort": "as an interstitial", "height_over_the_boundary_A": 4.1, "neighbours": "4 Ga at 2.18 to 2.54 Å"}, "partition_energy_eV": {"inside GaAs less inside Ge": {"r2SCAN": -0.26, "HSE06": -0.2}}, "band_offsets_eV": {"r2SCAN": {"clean": {"valence": -0.75, "conduction": -0.16}}, "HSE06": {"clean": {"valence": -0.8, "conduction": -0.23}}}, "at_a_lower_density_in_r2SCAN": {"dopant_density_in_1e14_per_cm2": 0.78, "segregation_energy_eV": {"from the interior of Ge": -0.61, "from the interior of GaAs": -0.17}, "band_offset_shift_eV": null, "neighbours_at_the_interface": "4 Ga at 2.20 to 2.49 Å"}, "sites": [{"relaxed_in": "r2SCAN", "place": "the interior of Ge", "sort": "as an interstitial", "height_over_the_boundary_A": -14.1, "neighbours": "10 Ge at 2.42 to 2.86 Å", "counts_as_the_interface": false, "energy_eV": {"r2SCAN": 0.53, "HSE06": 0.5}}, {"relaxed_in": "r2SCAN", "place": "the interior of Ge", "sort": "as an interstitial", "height_over_the_boundary_A": -12.7, "neighbours": "10 Ge at 2.42 to 2.86 Å", "counts_as_the_interface": false, "energy_eV": {"r2SCAN": 0.53}}, {"relaxed_in": "r2SCAN", "place": "the interface", "sort": "as an interstitial", "height_over_the_boundary_A": -2.8, "neighbours": "9 Ge at 2.42 to 2.86 Å and 1 Ga at 2.86 Å", "counts_as_the_interface": true, "energy_eV": {"r2SCAN": 0.54}, "band_offset_shift_eV": {"r2SCAN": null}}, {"relaxed_in": "r2SCAN", "place": "the interface", "sort": "as an interstitial", "height_over_the_boundary_A": -1.2, "neighbours": "1 Ge at 2.09 Å and 1 Ga at 2.39 Å", "counts_as_the_interface": true, "energy_eV": {"r2SCAN": 0.3}, "band_offset_shift_eV": {"r2SCAN": null}}, {"relaxed_in": "r2SCAN", "place": "the interface", "sort": "as an interstitial", "height_over_the_boundary_A": 1.5, "neighbours": "3 Ga at 2.16 to 2.34 Å", "counts_as_the_interface": true, "energy_eV": {"r2SCAN": 0.07, "HSE06": 0.05}, "band_offset_shift_eV": {"r2SCAN": null, "HSE06": null}}, {"relaxed_in": "r2SCAN", "place": "the interface", "sort": "as an interstitial", "height_over_the_boundary_A": 4.1, "neighbours": "4 Ga at 2.18 to 2.54 Å", "counts_as_the_interface": true, "energy_eV": {"r2SCAN": 0.0, "HSE06": 0.0}, "band_offset_shift_eV": {"r2SCAN": null, "HSE06": null}}, {"relaxed_in": "r2SCAN", "place": "the interior of GaAs", "sort": "as an interstitial", "height_over_the_boundary_A": 12.8, "neighbours": "4 Ga at 2.17 to 2.46 Å", "counts_as_the_interface": false, "energy_eV": {"r2SCAN": 0.27, "HSE06": 0.3}}], "change_in_an_electrons_potential_energy": {"about": "In r²SCAN, with the dopant on that lowest site: the median over the other atoms in slices of 4 Å, against the deep atoms of Ge.", "height_over_the_boundary_A": [-25, -22, -18, -14, -10, -6, -2, 2, 6, 10, 14, 18, 22, 26, 28], "eV": [0.04, 0.0, -0.01, -0.01, 0.02, 0.1, 0.22, 0.59, 0.78, 0.63, 0.5, 0.36, 0.26, 0.16, 0.08]}, "why_null": ["For r²SCAN's shift, HSE06's shift, the lower density's shift and a shift in sites: the doped cell has a partly filled band or bent bands, so that the shift depends on where it's read."], "structures": {"about": "Cartesian positions in Å, both relaxed in r²SCAN. The doped one has the lowest site at the interface, and began from PET-MAD's relaxed structure. Atoms count from 1.", "cell": [[8.0271, 0.0, 0.0], [0.0, 8.0271, 0.0], [0.0, 0.0, 56.6825]], "boundary_z": 27.61, "clean": ["Ge 1.981 0.001 0.694", "Ge 5.995 4.014 0.694", "Ge 6.045 0.001 0.694", "Ge 2.031 4.014 0.694", "Ge 2.006 2.007 2.114", "Ge 6.020 6.021 2.114", "Ge 2.006 6.021 2.114", "Ge 6.020 2.007 2.114", "Ge 4.013 2.020 3.535", "Ge -0.001 6.034 3.535", "Ge 4.013 6.009 3.535", "Ge -0.001 1.995 3.535", "Ge -0.001 0.001 4.963", "Ge 4.013 4.015 4.963", "Ge 4.013 0.001 4.942", "Ge -0.001 4.015 4.942", "Ge 2.011 0.001 6.373", "Ge 6.024 4.015 6.373", "Ge 6.015 0.001 6.373", "Ge 2.001 4.015 6.373", "Ge 2.006 2.008 7.792", "Ge 6.020 6.022 7.792", "Ge 2.006 6.022 7.792", "Ge 6.020 2.008 7.792", "Ge 4.013 2.010 9.212", "Ge -0.001 6.024 9.212", "Ge 4.013 6.020 9.212", "Ge -0.001 2.007 9.212", "Ge -0.001 0.002 10.633", "Ge 4.013 4.015 10.633", "Ge 4.013 0.002 10.630", "Ge -0.001 4.015 10.630", "Ge 2.006 0.002 12.051", "Ge 6.020 4.015 12.051", "Ge 6.019 0.002 12.051", "Ge 2.005 4.015 12.052", "Ge 2.006 2.009 13.471", "Ge 6.019 6.022 13.471", "Ge 2.006 6.022 13.471", "Ge 6.019 2.009 13.471", "Ge 4.013 2.008 14.891", "Ge -0.001 6.021 14.891", "Ge 4.013 6.023 14.891", "Ge -0.001 2.009 14.891", "Ge -0.001 0.002 16.309", "Ge 4.013 4.015 16.309", "Ge 4.013 0.002 16.312", "Ge -0.001 4.015 16.312", "Ge 2.004 0.002 17.730", "Ge 6.017 4.015 17.730", "Ge 6.021 0.002 17.730", "Ge 2.008 4.015 17.730", "Ge 2.006 2.008 19.150", "Ge 6.019 6.022 19.150", "Ge 2.006 6.022 19.150", "Ge 6.019 2.008 19.150", "Ge 4.013 2.003 20.569", "Ge -0.001 6.017 20.569", "Ge 4.013 6.026 20.569", "Ge -0.001 2.013 20.569", "Ge -0.001 0.001 21.979", "Ge 4.013 4.015 21.979", "Ge 4.012 0.001 22.000", "Ge -0.001 4.015 22.000", "Ge 1.993 0.001 23.407", "Ge 6.007 4.014 23.407", "Ge 6.032 0.001 23.407", "Ge 2.018 4.014 23.407", "Ge 2.006 2.007 24.828", "Ge 6.019 6.021 24.828", "Ge 2.006 6.021 24.828", "Ge 6.019 2.007 24.828", "Ge 4.012 2.032 26.247", "Ge -0.001 6.046 26.247", "Ge 4.012 5.996 26.247", "Ge -0.001 1.982 26.247", "Ga -0.001 0.000 27.627", "Ga 4.013 4.014 27.627", "Ge 4.013 0.000 27.606", "Ge -0.001 4.014 27.606", "As 2.015 0.000 29.082", "As 6.029 4.013 29.082", "As 6.010 0.000 29.082", "As 1.997 4.013 29.082", "Ga 2.006 2.007 30.497", "Ga 6.020 6.020 30.497", "Ga 2.006 6.020 30.497", "Ga 6.019 2.006 30.497", "As 4.013 2.020 31.912", "As -0.001 6.034 31.912", "As 4.013 6.005 31.911", "As -0.001 1.992 31.912", "Ga -0.001 -0.001 33.339", "Ga 4.013 4.013 33.339", "Ga 4.013 -0.001 33.315", "Ga -0.001 4.013 33.315", "As 2.012 -0.001 34.741", "As 6.025 4.013 34.741", "As 6.014 -0.001 34.741", "As 2.001 4.013 34.741", "Ga 2.006 2.006 36.155", "Ga 6.020 6.019 36.155", "Ga 2.006 6.019 36.155", "Ga 6.020 2.006 36.155", "As 4.013 2.007 37.570", "As -0.001 6.021 37.570", "As 4.013 6.017 37.570", "As -0.001 2.004 37.570", "Ga 0.000 -0.001 38.985", "Ga 4.013 4.012 38.985", "Ga 4.013 -0.001 38.982", "Ga 0.000 4.012 38.982", "As 2.007 -0.001 40.398", "As 6.020 4.012 40.398", "As 6.019 -0.001 40.398", "As 2.006 4.012 40.398", "Ga 2.007 2.005 41.812", "Ga 6.020 6.019 41.812", "Ga 2.007 6.019 41.812", "Ga 6.020 2.005 41.812", "As 4.013 2.005 43.226", "As 0.000 6.018 43.226", "As 4.013 6.019 43.226", "As 0.000 2.006 43.226", "Ga 0.000 -0.001 44.639", "Ga 4.013 4.012 44.639", "Ga 4.013 -0.002 44.641", "Ga 0.000 4.012 44.641", "As 2.005 -0.001 46.054", "As 6.019 4.012 46.054", "As 6.022 -0.001 46.054", "As 2.008 4.012 46.054", "Ga 2.007 2.005 47.468", "Ga 6.020 6.019 47.468", "Ga 2.007 6.019 47.468", "Ga 6.020 2.005 47.468", "As 4.013 2.000 48.882", "As 0.000 6.014 48.882", "As 4.013 6.025 48.882", "As 0.000 2.011 48.882", "Ga 0.000 -0.001 50.284", "Ga 4.013 4.013 50.284", "Ga 4.013 -0.001 50.309", "Ga 0.000 4.013 50.309", "As 1.992 -0.001 51.712", "As 6.006 4.013 51.712", "As 6.034 -0.001 51.712", "As 2.021 4.013 51.712", "Ga 2.006 2.006 53.127", "Ga 6.020 6.020 53.127", "Ga 2.006 6.020 53.127", "Ga 6.020 2.006 53.127", "As 4.013 1.998 54.542", "As 0.000 6.011 54.542", "As 4.013 6.029 54.542", "As 0.000 2.016 54.542", "Ga 0.000 0.000 55.997", "Ga 4.013 4.014 55.997", "Ge 4.013 0.000 56.018", "Ge 0.000 4.014 56.018"], "doped": ["Ge 1.985 -0.027 0.691", "Ge 5.999 3.987 0.691", "Ge 6.050 -0.027 0.691", "Ge 2.036 3.986 0.691", "Ge 2.011 1.980 2.108", "Ge 6.025 5.993 2.108", "Ge 2.011 5.993 2.108", "Ge 6.025 1.980 2.108", "Ge 4.018 1.992 3.528", "Ge 0.004 6.005 3.528", "Ge 4.018 5.981 3.528", "Ge 0.004 1.968 3.528", "Ge 0.005 -0.027 4.955", "Ge 4.018 3.987 4.955", "Ge 4.018 -0.027 4.934", "Ge 0.005 3.986 4.934", "Ge 2.016 -0.027 6.363", "Ge 6.030 3.986 6.363", "Ge 6.020 -0.027 6.363", "Ge 2.007 3.987 6.363", "Ge 2.012 1.980 7.781", "Ge 6.025 5.993 7.781", "Ge 2.012 5.994 7.781", "Ge 6.025 1.980 7.781", "Ge 4.018 1.981 9.200", "Ge 0.005 5.995 9.200", "Ge 4.018 5.991 9.200", "Ge 0.005 1.978 9.200", "Ge 0.005 -0.027 10.620", "Ge 4.019 3.986 10.619", "Ge 4.019 -0.027 10.616", "Ge 0.005 3.987 10.616", "Ge 2.013 -0.027 12.037", "Ge 6.026 3.987 12.036", "Ge 6.025 -0.027 12.037", "Ge 2.011 3.986 12.037", "Ge 2.012 1.980 13.456", "Ge 6.026 5.993 13.455", "Ge 2.012 5.993 13.456", "Ge 6.026 1.981 13.455", "Ge 4.019 1.981 14.875", "Ge 0.005 5.993 14.875", "Ge 4.019 5.993 14.875", "Ge 0.005 1.981 14.875", "Ge 0.005 -0.027 16.291", "Ge 4.019 3.987 16.293", "Ge 4.020 -0.027 16.292", "Ge 0.006 3.987 16.295", "Ge 2.011 -0.027 17.708", "Ge 6.025 3.987 17.713", "Ge 6.027 -0.027 17.712", "Ge 2.014 3.987 17.714", "Ge 2.013 1.977 19.127", "Ge 6.026 5.994 19.129", "Ge 2.013 5.997 19.127", "Ge 6.026 1.980 19.130", "Ge 4.018 1.974 20.545", "Ge 0.007 5.993 20.545", "Ge 4.018 6.000 20.545", "Ge 0.007 1.981 20.545", "Ge 0.003 -0.026 21.962", "Ge 4.014 3.987 21.950", "Ge 4.022 -0.027 21.977", "Ge 0.012 3.987 21.966", "Ge 2.004 -0.027 23.379", "Ge 6.018 3.987 23.356", "Ge 6.035 -0.026 23.391", "Ge 2.022 3.987 23.381", "Ge 2.014 1.978 24.809", "Ge 6.027 5.975 24.798", "Ge 2.014 5.996 24.809", "Ge 6.027 2.000 24.798", "Ge 4.026 2.028 26.213", "Ge 0.001 5.999 26.212", "Ge 4.026 5.947 26.213", "Ge 0.001 1.975 26.212", "Ga -0.013 -0.026 27.587", "Ga 3.952 3.987 27.668", "Ge 4.046 -0.026 27.559", "Ge 0.060 3.987 27.634", "As 2.032 -0.024 28.943", "As 6.035 3.986 29.020", "As 6.020 -0.027 29.072", "As 1.993 3.992 29.161", "Ga 2.020 1.835 30.596", "Ga 6.032 5.957 30.493", "Ga 2.020 6.155 30.608", "Ga 6.031 2.016 30.495", "As 4.071 2.032 31.919", "As -0.040 5.971 31.923", "As 4.074 5.939 31.920", "As -0.038 1.999 31.921", "Ga 0.021 -0.028 33.317", "Ga 4.053 3.985 33.365", "Ga 3.973 -0.028 33.276", "Ga -0.031 3.985 33.337", "As 2.010 -0.027 34.773", "As 6.031 3.986 34.799", "As 6.007 -0.026 34.730", "As 2.005 3.986 34.738", "Ga 2.009 1.980 36.166", "Ga 6.022 6.023 36.164", "Ga 2.009 5.993 36.166", "Ga 6.022 1.950 36.165", "As 4.016 1.983 37.586", "As 0.002 5.993 37.585", "As 4.016 5.990 37.585", "As 0.002 1.980 37.586", "Ga 0.007 -0.027 38.990", "Ga 4.018 3.987 38.993", "Ga 4.011 -0.027 38.988", "Ga -0.002 3.987 38.990", "As 2.009 -0.027 40.414", "As 6.022 3.987 40.414", "As 6.022 -0.027 40.405", "As 2.008 3.987 40.409", "Ga 2.009 1.981 41.817", "Ga 6.022 5.996 41.816", "Ga 2.009 5.992 41.817", "Ga 6.022 1.978 41.816", "As 4.016 1.979 43.236", "As 0.002 5.993 43.236", "As 4.016 5.994 43.236", "As 0.002 1.980 43.236", "Ga 0.003 -0.027 44.642", "Ga 4.017 3.987 44.641", "Ga 4.016 -0.027 44.644", "Ga 0.002 3.987 44.644", "As 2.008 -0.027 46.062", "As 6.021 3.987 46.062", "As 6.024 -0.027 46.062", "As 2.011 3.987 46.061", "Ga 2.010 1.980 47.468", "Ga 6.023 5.994 47.469", "Ga 2.010 5.993 47.468", "Ga 6.023 1.980 47.469", "As 4.016 1.974 48.888", "As 0.003 5.988 48.888", "As 4.016 5.999 48.888", "As 0.003 1.985 48.888", "Ga 0.003 -0.027 50.282", "Ga 4.017 3.987 50.282", "Ga 4.017 -0.027 50.307", "Ga 0.003 3.987 50.307", "As 1.995 -0.027 51.715", "As 6.009 3.987 51.715", "As 6.038 -0.027 51.715", "As 2.025 3.987 51.715", "Ga 2.010 1.980 53.122", "Ga 6.024 5.993 53.122", "Ga 2.010 5.993 53.122", "Ga 6.024 1.980 53.122", "As 4.017 1.970 54.542", "As 0.004 5.984 54.542", "As 4.017 6.003 54.542", "As 0.004 1.989 54.542", "Ga 0.004 -0.027 55.991", "Ga 4.017 3.986 55.991", "Ge 4.017 -0.027 56.014", "Ge 0.004 3.987 56.014", "F 2.033 -0.032 31.769"]}, "run_times": ["r²SCAN relaxation in our DFT code, 32 runs (160 to 161 atoms): 309 to 1,031 s each on 16 vCPUs (AMD EPYC).", "search of the dopant's sites with the learned potential PET-MAD (160 atoms): 240 s on 16 vCPUs (Intel Xeon).", "r²SCAN relaxation in our DFT code, 10 runs (161 to 321 atoms): 393 to 798 s each on 32 vCPUs (AMD EPYC).", "r²SCAN single point in our DFT code, 14 runs (160 to 161 atoms): 238 to 938 s each on 32 vCPUs (AMD EPYC).", "HSE06 single point in our DFT code, 10 runs (160 to 161 atoms): 139 to 265 s each on 32 vCPUs (AMD EPYC).", "r²SCAN single point in our DFT code, 10 runs (160 to 161 atoms): 102 to 191 s each on 16 vCPUs (AMD EPYC).", "r²SCAN single point in our DFT code, 4 runs (320 to 321 atoms): 806 to 2,309 s each on 60 vCPUs (Intel Xeon).", "r²SCAN band edges of a bulk crystal in our DFT code, 4 runs (2 atoms): 4 to 8 s each on 16 vCPUs (AMD EPYC).", "HSE06 band edges of a bulk crystal in our DFT code, 2 runs (2 atoms): 6 to 7 s each on 16 vCPUs (AMD EPYC)."]}